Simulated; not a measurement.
{"formula": "La5RhTe4", "space_group": "I4/mmm", "property": "plasma frequency and Fermi velocity", "method": {"name": "r²SCAN+rVV10", "program": "The DFT code and BoltzTraP2 26.3.1", "known_error": "In our tests on 28 metals, its plasma frequencies missed the measured ones by 13% in the median and were mostly too high, most of all in the magnets Fe and FeSn, at 1.7 and 2.6 times the measured."}, "notes": ["BoltzTraP2 interpolated the bands from 1003 irreducible k-points. The sums over the Fermi surface are at 300 K, without spin–orbit coupling. The plasma frequency is Drude's, unscreened. All electrons are taken to have one mean free path λ, which isn't calculated. Correlations that make electrons heavier are left out."], "values": {"plasma_frequency_eV": 2.81, "rms_fermi_velocity_1e5_m_per_s": 4.18, "resistivity_times_mean_free_path_1e-16_ohm_m2": 28.7, "lowest_plasma_frequency_eV": 1.19, "highest_plasma_frequency_eV": 3.33, "resistivity_times_mean_free_path_along_best_axis_1e-16_ohm_m2": 21.5, "resistivity_times_mean_free_path_along_worst_axis_1e-16_ohm_m2": 87.8}, "structure": {"cell": {"a": 4.529, "c": 31.693}, "sites": [["La", "2a", 0, 0, 0], ["La", "4e", 0, 0, 0.2051], ["La", "4e", 0, 0, 0.416], ["Rh", "2b", 0, 0, 0.5], ["Te", "4e", 0, 0, 0.1017], ["Te", "4e", 0, 0, 0.3079]], "relaxed_in": "r²SCAN+rVV10", "starting_structure": "a calculated one from the Alexandria database"}, "ground_state": {"method": "r²SCAN+rVV10", "program": "dft", "energy_above_hull_meV_per_atom": 40, "magnetic_order": "none"}, "notes_on_the_results": {"notes": ["The plasma frequency is 3.33 eV in the ab plane and 1.19 along c, with a root mean square of 2.81. On their own k-mesh, these sums have 0.56 states per eV and atom at the Fermi level.", "The resistivity times λ is 21.5 × 10⁻¹⁶ Ω m² in the ab plane and 87.8 along c, with a harmonic mean of 28.7."]}, "run_times": {"this_property": ["r²SCAN+rVV10 single point with band energies, 9 runs (10 atoms, 144 k-points): from 10 s (bands at 30 k-points) to 2.2 min (bands at 456 k-points) on 16 vCPUs, summing to 6.6 min.", "BoltzTraP2, band interpolation and Boltzmann transport, 5 runs (10 atoms, 5 bands): from 3 s (30 irreducible k-points) to 9 s (1,003 irreducible k-points) on 4 vCPUs (AMD EPYC), summing to 22 s.", "Together these used 1.8 vCPU-hours."]}}